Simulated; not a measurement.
{"material": "amorphous Zr₆₀La₄₀ oxide", "nominal_atomic_percent": {"La": 14.29, "O": 64.29, "Zr": 21.43}, "how_its_cells_were_made": "The learned potential PET-MAD-S 1.6 cooled 6 melts of about 98 atoms (starting temperature 3800 to 4400 K) at 84 to 270 K/ps, with its pressure corrected to DFT's, to 45% of their starting temperature, and then to 300 K in a few ps. VASP, in r²SCAN+rVV10 without spin, then relaxed each glass's atoms and volume at 0 K. Springs kept the hot anions from pairing. So fast a quench leaves more disorder than a real glass has, and the composition may really crystallise or unmix.", "cell": "Number 3 of 6. One cell's values scatter about the glass's.", "atoms_in_the_cell": {"La": 14, "O": 63, "Zr": 21}, "structure": {"method": "A learned potential's quench, last relaxed in r²SCAN+rVV10 by our DFT code.", "cubic_cell_side_angstrom": 11.175, "positions_angstrom": {"La": [[2.86, 0.97, 6.58], [2.83, 4.99, 7.22], [0.73, 2.48, 9.5], [0.91, 6.34, 3.94], [4.26, 4.74, 3.88], [9.54, 5.25, 1.68], [7.53, 5.17, 4.72], [6.31, 5.56, 0.04], [3.84, 2.81, 0.58], [3.98, 0.35, 3.16], [10.34, 6.04, 8.95], [4.05, 8.23, 1.96], [6.49, 5.55, 7.84], [6.11, 9.4, 8.02]], "O": [[0.56, 10.17, 2.01], [1.61, 10.04, 6.23], [9.51, 6.28, 4.11], [2.76, 6.13, 2.24], [0.63, 4.42, 2.4], [7.89, 3.66, 0.8], [7.35, 10.84, 6.46], [8.07, 4.83, 9.57], [5.15, 4.31, 9.46], [0.28, 10.39, 10.33], [9.98, 8.03, 10.21], [0.52, 4.18, 7.74], [2.02, 0.26, 8.73], [1.87, 8.63, 8.32], [9.59, 2.79, 8.52], [4.18, 1.12, 10.21], [11.09, 1.7, 2.57], [4.05, 7.23, 7.96], [9.38, 9.79, 1.02], [3.98, 10.55, 1.0], [5.49, 4.08, 1.77], [0.17, 6.99, 1.53], [10.9, 0.74, 7.51], [8.68, 4.89, 6.7], [6.22, 3.29, 4.22], [4.62, 1.32, 5.08], [10.03, 1.88, 10.85], [9.93, 9.4, 7.14], [6.69, 1.76, 10.04], [4.77, 9.11, 5.99], [3.19, 2.71, 2.76], [7.97, 6.92, 0.89], [1.62, 1.21, 0.34], [10.15, 11.13, 4.61], [7.01, 7.52, 9.4], [7.26, 10.26, 9.81], [10.89, 2.96, 4.91], [4.98, 5.14, 6.1], [5.68, 6.92, 3.64], [8.15, 9.08, 4.02], [5.87, 1.14, 1.5], [2.2, 4.16, 4.94], [2.16, 8.82, 0.14], [8.74, 0.97, 1.95], [5.73, 9.89, 3.37], [5.15, 0.67, 7.52], [4.38, 9.64, 9.73], [1.85, 0.89, 4.32], [8.7, 1.98, 5.89], [10.81, 4.82, 10.93], [6.66, 9.55, 1.0], [3.23, 2.81, 7.94], [10.75, 6.76, 6.7], [2.73, 9.35, 3.68], [2.23, 3.94, 10.78], [6.46, 2.99, 7.26], [4.4, 6.97, 0.01], [1.62, 6.49, 9.98], [7.46, 7.47, 6.12], [2.53, 6.82, 5.55], [11.14, 8.47, 4.46], [8.63, 3.59, 3.27], [7.37, 0.97, 3.89]], "Zr": [[8.05, 8.57, 10.84], [6.27, 8.47, 4.7], [3.24, 7.76, 9.76], [1.34, 2.86, 3.58], [8.37, 2.88, 10.12], [1.47, 5.47, 0.59], [5.73, 11.07, 10.97], [9.58, 7.8, 5.58], [9.46, 1.8, 3.84], [7.66, 10.4, 2.6], [0.07, 8.72, 0.54], [0.93, 10.18, 4.05], [10.59, 0.52, 1.0], [10.04, 3.47, 6.73], [9.34, 0.03, 6.42], [2.54, 10.83, 10.66], [2.93, 8.43, 6.49], [6.91, 2.66, 2.37], [6.43, 1.5, 5.86], [0.48, 10.1, 8.22], [5.15, 2.36, 8.67]]}}, "density": {"method": "The volume that VASP's r²SCAN+rVV10 gave after the learned potential's quench.", "known_error": "It was 4% from the measured density (root mean square) in 45 oxide glasses and dense films.", "g_per_cm3": 5.79}, "thermal_conductivity": {"method": "Calculated by the harmonic theory of Allen and Feldman, in r²SCAN+rVV10 without spin, by our plane-wave PAW DFT code. That relaxed the cell's atoms again at its volume, to 0.003 eV/Å, and found its force constants by perturbation theory, at 500 eV and Γ. They were interpolated to 4×4×4 wavevectors, with the long-ranged forces of the Born charges. A mode's diffusivity sums its couplings to the others by the heat flux, and we gave that sum's delta function a Gaussian's standard deviation of 1 meV, which is four spacings of the lower half of the modes. The modes have Bose–Einstein statistics, and the structure is frozen at every temperature. Anharmonicity, the long free paths of sound waves, any electrons' heat and a film's interfaces are left out.", "known_error": "It usually reads low, and it failed its check on films. For about 55 bulk oxide glasses at room temperature, it gave a median 0.8 of the measured value, and 0.65 to 1.1 for eight in ten. About a quarter of those were measured as diffusivities, which we multiplied by our own heat capacities. For 19 oxide and nitride films the median was 0.8 too, but that range was 0.5 to 1.6, and it predicted the changes between one laboratory's films no better than assuming none. In–Zn and In–Ga–Zn oxides read 0.45 to 0.75, and no oxide of Hf or Zr could be checked. Other temperatures are nearly unchecked, and the cold values can be much lower still, as Si₃N₄'s was at 100 K.", "cautions": ["Some of these results are doubtful; see the notes after them."], "at_300_k_w_per_m_k": 0.858, "along_x_y_and_z_at_300_k_w_per_m_k": [0.865, 0.788, 0.92], "by_temperature_w_per_m_k": {"100 K": 0.45, "150 K": 0.613, "200 K": 0.727, "250 K": 0.804, "300 K": 0.858, "400 K": 0.921, "500 K": 0.956, "600 K": 0.976}, "notes_on_the_results": {"cautions": ["In this cell, some interpolated modes away from Γ are imaginary, and are left out."]}}, "dielectric_response": {"method": "Perturbation theory in r²SCAN+rVV10 by our DFT code, on a shifted 2×2×2 mesh, with the ions' part from the harmonic modes at Γ. One soft mode can dominate that part in a cell.", "known_error": "These weren't themselves checked against measurements. In 356 oxide cells both constants were a median 2% above those of a method in VASP, whose static constant erred by about 25% against measured oxides. That one was 1.6 to 1.8 times too high for five of nine films with much La or Zr, and only 0.4 to 0.6 of the four highest measured constants, those of Nb₂O₅, SrTa₂O₆, LaLuO₃ and a bismuth borate.", "electronic_dielectric_constant": 4.46, "static_dielectric_constant": 25.8, "mean_born_charges_e": {"La": 4.25, "O": -2.61, "Zr": 5.0}}, "notes_on_the_results": {"remarks": ["2 of the 6 melts showed Bragg peaks at first, and ended amorphous only when cooled again, faster."]}, "run_times": ["r²SCAN+rVV10 relaxation, perturbation theory with a field and Allen–Feldman sums in our DFT code (98 atoms): 552 s on 16 vCPUs (AMD EPYC)."]}